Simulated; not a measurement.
{"formula": "AlTaO4", "space_group": "Pbcn", "property": "point defect", "of": {"defect": "Tm on Ta's site"}, "method": {"name": "r²SCAN supercell at one k-point, searched from several starting structures in PBEsol, corrected for its size, and set against HSE06's band edges, with the 4f electrons of Tm held in the core, as many as Tm³⁺ has", "program": "VASP 6.6.1, with our DFT code for the band edges and the permittivity, and pydefect 0.10.1 for the correction", "known_error": "This sort of defect wasn't checked systematically, but donors' levels deeper than 0.1 eV were 0.4 eV from measured ones on average, and anion vacancies' 0.6 eV; any level at which the 4f shell of Tm gains or loses an electron is missing, and so is any charge that needs one, and localised holes were up to 0.8 eV too deep; formation energies were 0.5 eV off for Schottky and Frenkel pairs, nearly all in halides, and a like calculation of neutral oxygen vacancies was 0.8 eV off."}, "notes": ["Charges from 0 to −2 were calculated, in a supercell of 96 atoms whose images lie 9.5 Å apart. There, at one mean-value k-point, away from Γ, VASP relaxed seven defect structures with PBEsol, and then, with r²SCAN, the best at each charge that the defect held. A relaxation stops, often at its first step in the second functional, once it is predicted to gain under 4 meV more in the first or 8 meV in the second, and that gain is counted. One that runs out of steps may have up to 50 meV left. The size correction (after Kumagai and Oba) uses a static permittivity of 17 to 46 by axis.", "The 4f electrons of Tm are held in the core, so any band edge, level or trapping that they would bring is left out.", "Only the nearest neighbours are listed, so longer bonds may be left out. In such a compound of Ta, HSE06's gap may be too wide as well as too narrow, and the levels' depths err with it. The edges' error also passes into the formation energies of charged states, and of those with a shallow or localised carrier.", "The remaining notes are on the crystal's structure and ground state.", "In a wide-gap oxide of Ti, V, Nb, Ta, Mo or W, the gap in r²SCAN is typically 0 to 15% below the measured edge of absorption, by our tests."], "caution": "Some of these results are doubtful; see the notes after them.", "values": {"host_band_gap_eV": 4.96, "stable_charges": [0, -1, -2], "further_charges_may_be_stable": true, "transition_levels": [{"charges": "0/-1", "above_valence_band_eV": null, "below_conduction_band_eV": null}, {"charges": "-1/-2", "above_valence_band_eV": 1.44, "below_conduction_band_eV": 3.52, "kind": "hole localised at the defect"}], "formation_energy_with_fermi_level_at_valence_band_top_eV": {"0": null, "-1": 4.95, "-2": 6.39}, "formation_energy_with_fermi_level_in_mid_gap_eV": 1.43, "growth_for_these_energies": {"favours_the_defect": "most", "chemical_potentials_from_elements_at_0_K_eV": {"Tm": -9.01, "Ta": -8.23}, "in_equilibrium_with": ["O₂ gas at 1000 K and 1 bar", "solid Al₂O₃ from the Materials Project", "solid TmTaO₄ from the Materials Project"]}, "unpaired_electrons_outside_4f_shells": {"-1": 1, "-2": 0}, "capture_of_a_carrier": {"charge_before": -1, "captures": "electron", "zero_phonon_line_eV": 3.52, "relaxation_energy_eV": 1.18, "mean_phonon_energy_meV": 67, "huang_rhys_factor": 17.7, "classical_barrier_to_nonradiative_capture_eV": 1.15, "emission_peak_if_radiative_eV": 2.34, "emission_width_at_300_K_eV": 0.71}}, "structure": {"cell": {"a": 4.473, "b": 11.286, "c": 4.759}, "sites": [["Al", "4c", 0, 0.0651, 0.25], ["Ta", "4c", 0, 0.3319, 0.25], ["O", "8d", 0.2261, 0.1873, 0.081], ["O", "8d", 0.2329, 0.0573, 0.5771]], "relaxed_in": "r²SCAN", "starting_structure": "a measured one from the Crystallography Open Database"}, "ground_state": {"method": "r²SCAN", "program": "our DFT code", "energy_above_hull_meV_per_atom": 0, "magnetic_order": "none"}, "notes_on_the_results": {"notes": ["Aligned by the mean electrostatic potential, HSE06's valence-band top lies 0.79 eV below r²SCAN's, and its conduction-band bottom 0.28 eV above r²SCAN's, whose gap is 3.88 eV with the supercell's settings. These values leave out spin–orbit coupling, which narrows the ground state's gap by 0.02 eV. Unless it is said below, a deep level stays put while those edges move, so its depth changes by that edge's shift.", "The level (0/−1) isn't given: a further hole may well be held like the one before it, but this method can't show how deeply. At the level (−1/−2) the hole is localised on a single O (one with 2 Al and 1 Tm neighbours). Its energy is taken from the orbital that it empties, in the distorted cell with that orbital filled, since r²SCAN would spread it out, and moves with the valence-band top from r²SCAN to HSE06. It isn't known whether the defect can turn positive.", "At a charge of −2, it has 6 O at 2.07 to 2.28 Å, where Ta had 6 O at 1.91 to 2.08 Å. At a charge of −1 the defect has the localised hole. 74% of its orbital is on one O, with 6% on another O nearby. The first O's 2 bonds to Al, of 1.78 Å, lengthen by 0.08 Å, and its bond to Tm, of 2.07 Å, lengthens by 0.13 Å.", "At a charge of −1 the defect can capture an electron from the conduction-band bottom, which frees 3.52 eV. The atoms then move, by 2.6 amu^½ Å in mass-weighted distance, and give 1.18 eV to phonons, so the emission peaks at 2.34 eV. Of that relaxation, 0.38 eV is the correction for the cell's size, mostly for the ions' polarisation beyond it. The motion and its forces are only those within the cell. By the forces that set off that motion, the phonons' mean energy is 67 meV, and so the Huang–Rhys factor is 18. That makes the band 0.66 eV wide at half its height in the cold, and 0.71 eV at 300 K. The two states' parabolas cross 1.2 eV up, which is the classical barrier to capture without light. Any error in HSE06's gap passes into these energies. Stiff modes rule the phonons' mean energy, so the Huang–Rhys factor is a lower bound. This isn't the light of a transition within Tm's own d or f shells, which wasn't calculated. The electron is taken from its band's edge, though by this method it first traps itself in this crystal, by 0.25 eV, which would lower the zero-phonon line by as much. In our tests in GaN, this method's emission peaks were 0.15 to 0.9 eV too low.", "These further numbers aren't settled. A state at a charge of 0 isn't counted, since this method can't put a further, loosely held hole on the same footing as the trapped first one. If it is counted, then by r²SCAN's own states, at 0, −1 and −2, without the trapped one, (0/−1) lies 1.02 eV above the valence-band top.", "By this method a hole also traps itself in the perfect crystal, by 0.70 eV, so no more than the rest of its depth binds it to the defect.", "These numbers aren't settled, and are only for information. With the Fermi level at the valence-band top, the formation energy came out at 4.93 eV or less at a charge of 0. A bound isn't a run's energy, but that of the next charge with a weakly bound carrier added.", "O₂ is taken as no richer than at 1000 K and 1 bar, and all else is at 0 K. With the Fermi level less than 1.77 eV below the conduction-band bottom its energy is below zero, so it would form until it had pushed the Fermi level back."]}, "run_times": {"this_property": ["Our DFT code, r²SCAN single point (24 atoms, 40 k-points): 12 s on 4 vCPUs (Intel Xeon Platinum 8259CL).", "Our DFT code, HSE06 single point with band energies (24 atoms, 30 k-points, bands at 3 k-points): 61 s on 16 vCPUs (AMD EPYC).", "Our DFT code, r²SCAN single point with band energies (24 atoms, 108 k-points, bands at 4 k-points): 14 s on 4 vCPUs (AMD EPYC).", "Our DFT code, r²SCAN DFPT Γ-point phonons, permittivity and Born charges with their ground state (24 atoms, 40 k-points, further k-points of its own for the field's response): 39 s on 16 vCPUs (AMD EPYC).", "pydefect, finite-size charge corrections, 12 runs: 2 to 7 s each on 4 vCPUs, summing to 45 s.", "Its runs, timed or not, include those on the perfect crystal, and any on an element, but not those behind its hull of competing phases."]}}